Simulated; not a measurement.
{"formula": "Ag2ZnSiSe4", "space_group": "I-4", "property": "self-trapping of a carrier as a small polaron", "of": {"carrier": "electron"}, "method": {"name": "r²SCAN supercell at one k-point, searched from several distortions in PBEsol, with the carrier's self-interaction avoided by taking its energy from an orbital of the distorted, neutral cell and its forces from a run with a twentieth of it, and corrected for the cell's size", "program": "VASP 6.6.1, with our DFT code for the permittivities, and pydefect 0.10.1 for the correction", "known_error": "In 34 cases in oxides and halides, of which only three were free holes, it agreed with measurement on whether a carrier traps itself."}, "notes": ["A starting distortion around a single atom was calculated for Si and Ag, and for no other element.", "Only a few of the crystal's bonds and sites were distorted, so a trap elsewhere isn't ruled out.", "The remaining notes are on the crystal's structure and ground state.", "r²SCAN puts Cu's and Ag's filled d levels too high, so such a compound's gap is typically 0.6 to 1.1 eV too narrow, and can close."], "structure": {"cell": {"a": 5.981, "c": 10.79}, "sites": [["Ag", "2a", 0, 0, 0], ["Ag", "2c", 0, 0.5, 0.25], ["Zn", "2b", 0, 0, 0.5], ["Si", "2d", 0, 0.5, 0.75], ["Se", "8g", 0.2096, 0.2645, 0.6295]], "relaxed_in": "r²SCAN", "starting_structure": "a calculated one, made by putting other elements into a structure from the Materials Project or the Crystallography Open Database and relaxing it with the learned potential PET-OMat"}, "values": {"trapping_energy_eV": 0.0}, "ground_state": {"method": "r²SCAN", "program": "our DFT code", "energy_above_hull_meV_per_atom": 6, "magnetic_order": "none"}, "notes_on_the_results": {"notes": ["The supercell has 48 atoms, and its images lie 10.9 Å apart. In that cell, at one mean-value k-point, away from Γ, VASP relaxed three starting distortions with PBEsol, in which none bound the electron, and then the likeliest of them with r²SCAN. In r²SCAN, at that k-point, the undistorted cell's lowest empty orbital is 53% on Se, 23% on Ag, 16% on Si and 9% on Zn, counting only what lies within spheres about the atoms, which would miss much of it if it is s-like.", "No self-trapped electron was found. Held on and around one Si (one with 4 Se neighbours), it costs 0.93 eV more than a free electron at the conduction-band bottom, and is on the verge of spreading out. So the trapping energy is given as 0. A large polaron, wider than the cell, isn't ruled out."]}, "run_times": {"this_property": ["Our DFT code, r²SCAN single point (8 atoms, 4×4×4 k-mesh): 10 s on 4 vCPUs (AMD EPYC).", "Our DFT code, r²SCAN DFPT Γ-point phonons, permittivity and Born charges with their ground state (8 atoms, 128 k-points, further k-points of its own for the field's response): 70 s on 16 vCPUs (AMD EPYC).", "pydefect, finite-size charge corrections: 2 s on 4 vCPUs (AMD EPYC)."]}}